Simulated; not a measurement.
{"subject": "A step of wet etching: the Si–Ge bond of Si(GeH₃)(OH)₂–GeH₃, attacked in water by H₂O₂ with F⁻, as an oxidant, with 3 further water molecules", "context": "The cluster is a free molecule that stands for one site of SiGe, with no lattice to hold it. The etchant is met in buffered HF with H₂O₂. Clusters and etchants are crossed systematically, so this needn't be a workable etch, and one step's rate isn't a film's etch rate.", "cluster_smiles": "O[Si:1](O)([GeH3])[GeH3:2]", "etchant_smiles": "[OH:3][OH:4].[F-]", "numbered_atoms": "1 is the centre, 2 leaves it, and 3 or an atom like it attacks, and parts from 4. Protons on N, O, S and halogens are free to move, so the names are of the starting forms.", "total_charge": -1, "method": {"search": "A learned potential (OrbMol-v2), with a correction for the solvent that we fitted to DFT, searched at random for the complexes, intermediates and saddles, with protons passing directly or by way of the other molecules. It kept only paths on which the named etchant breaks the named bond, though a water may bind the centre too, and which leave the cluster's other bonds whole. So an attack by another of the molecules, on another bond or on a capping group may be faster. Most of that search ran on a quicker network that we taught to copy the potential, which then refined the lowest. A further search sought only a 1,2-shift, in which the oxidant's O binds one end of the bond, and the other end moves on to it as the oxidant splits. All structures are closed shells, so no path by way of radicals, or of the solid's own electrons and holes, was searched.", "structures_and_vibrations": "B3LYP-D4 in PySCF, in a C-PCM continuum of water with SMD's radii (but at least 2 Å for metals), then converged the lowest candidates, followed each saddle downhill to both its ends by relaxations in short steps, and gave the vibrations, by differences of its forces. Its basis is def2-SVP on H to F, and def2-TZVP on heavier atoms without the main groups' f functions, with diffuse functions on N, chalcogens and halogens. Every structure, vibration and energy here is from DFT or beyond. ", "energies": "Final energies are single points by PySCF, in the def2-TZVPD basis with density fitting, in SMD's continuum of water at 25 °C, with SMD18's radii for Br and I and at least 2 Å for each metal. Elements past Kr have def2's scalar-relativistic core potentials, and there is no other relativity, no spin–orbit coupling and no counterpoise correction. The second continuum is C-PCM, with 1.2 times the van der Waals radii (1.32 Å for H, and at least 2.4 Å for metals) and no surface tensions. The values in a vacuum are on the same structures. There most ions with two or more negative charges don't bind their last electrons, which only the basis holds in. CCSD(T) is a composite estimate of its basis limit in a vacuum, with ωB97M-V's solvation energy added: Hartree–Fock in quadruple zeta, MP2's correlation extrapolated from triple and quadruple zeta (both by PySCF), and Psi4's DLPNO-CCSD(T) less its local MP2 in triple zeta, with its normal cut-offs, but for a tight one on pairs and looser ones on triples. The bases are jun-cc-pV(n+d)Z for H, B to F and Al to Cl, cc-pwCVnZ for the d block, and aug-cc-pwCVnZ less its highest diffuse shell for the heavier p block, with core potentials from Cu on. The d block's outer cores and the heavier p block's d shells are correlated, and other cores are frozen. On 14 small reactions of ours, the local approximation was 0.014 eV (0.6% of their mean size) from canonical CCSD(T) on average, and at most 0.04 eV (3%), and bound every complex a little too weakly.", "charges_and_bond_orders": "Charges, Wiberg's bond orders (both in intrinsic atomic orbitals) and frontier levels are ωB97M-V's in SMD. Atoms are numbered by their lines in that point's own structure, and angles are in degrees.", "free_energies": "A free energy adds to each method's energy the zero-point and thermal terms of a rigid rotor and harmonic oscillator, with Grimme's free-rotor entropy for soft modes, at 1 mol/L. Each state is the lowest arrangement that was found for it, with no symmetry number or entropy of conformers, so values are for one bond. Changes of conformer and of hydrogen bonds, the moves of protons away from an intermediate's centre or within the reactants' and products' complexes, and a metal's uptake of water are all taken to be fast.", "barriers_and_rates": "The barrier is the largest rise in free energy along the path, from the separate reactants, their complex, or any intermediate that is reached before that rise's top. B3LYP-D4, with estimated thermal terms, judges which minima off the path are so reached. But where such a minimum seemed deep enough to raise the barrier, and its way in lay within about 30 kJ/mol of that top, ωB97M-V at 25 °C settles it for all methods. Every method's barrier is along the path that is lowest by ωB97M-V, which needn't be its own lowest. Rates are Eyring's, with no tunnelling or recrossing. The continuum is that of pure water at 25 °C at every temperature, which is a rough stand-in for a hot or concentrated bath, and its own entropy is counted in the energy. Bringing molecules together costs a gas's entropy here, so a barrier from the separate reactants probably grows too fast with temperature, by roughly 15 kJ/mol in 100 K, and these rates give no reliable activation energy."}, "known_errors": "These calculations missed their check against measurements, in every method. On 31 measured rates of molecules in water, ωB97M-V's barriers are 13 kJ/mol (17%) off on average, which is over a hundredfold in rate. It orders 49 of 53 clearly different pairs of molecules' rates rightly, but its differences are about as far off as the measured ones are large. Against 19 etch rates of Si, Ge and their compounds, each taken as one site's barrier, it's 27 kJ/mol (30%) off, and orders only 16 of 21 clear pairs rightly, so it doesn't predict selectivities. Its 22 activation energies are 30 kJ/mol (51%) too low on average. No molecule tested an oxidation, fluoride's attack on Si, or any bond of Si or Ge but Si–O, and nothing tested HfO₂, ZrO₂, a low-k film or any III–V compound but AlN. For bonds of Ge, ωB97M-V rightly makes SiGe slower than Si in TMAH, but with a barrier 40 kJ/mol (46%) too high. That of Ge in H₂O₂ is 57 (83%) too high, which wrongly makes it slower than Si there, though it really etches far faster. In our oxidations by peroxides, ωB97M-V is on average 14 kJ/mol (about 12% of the barrier) above CCSD(T) at 100 highest saddles whose O–O is over 1.7 Å, by up to 49, but on average level with it at 292 shorter ones. So a barrier with a long O–O is probably too high, and its choice between two mechanisms with unlike O–O lengths is unreliable. The products' complex is the lowest oxidised form that was found, which may lie further steps beyond the last saddle. In our own tests, three new searches in place of the one, with an earlier and less thorough way of following them up, moved 102 barriers by 4 kJ/mol (6%) on average, 13 of them by over 10, and by at most 26. Converging and vibrating the structures again in a triple-zeta basis on every atom moved 21 smaller cases' barriers by 1.2 kJ/mol (1.4%) on average, and by at most 4. The forces leave out the grid's response. Adding it, on a finer grid, moved 34 structures' free energies by 0.3 kJ/mol on average (0.4% of a typical barrier), and by at most 3.", "separate_reactants": {"about": "The zero of every level is the cluster alone at 1 mol/L, and the etchant together with its waters at 1 mol/L, each in the continuum. That leaves out the coming together of F⁻ and H₂O₂ from a dilute bath, whose free energy is −6 kJ/mol by ωB97M-V at 1 mol/L, from three waters round each. The etchant's waters are arranged as in a further search, for forms with fewer hydrogen bonds, whose softer vibrations lower the free energy. ", "cluster": {"centre": "Si2", "centre's_charge": 1.14, "centre's_neighbours": [{"atoms": "Si2–Ge5", "group": "GeH₃, which leaves", "length_ang": 2.399, "bond_order": 0.91, "charge": 0.15}, {"atoms": "Si2–O1", "group": "OH", "length_ang": 1.664, "bond_order": 0.75, "charge": -0.91, "hydrogen_bonds_accepted": 0, "angle_from_the_leaving_atom": 110}, {"atoms": "Si2–O3", "group": "OH", "length_ang": 1.664, "bond_order": 0.75, "charge": -0.91, "hydrogen_bonds_accepted": 0, "angle_from_the_leaving_atom": 110}, {"atoms": "Si2–Ge4", "group": "GeH₃", "length_ang": 2.386, "bond_order": 0.94, "charge": 0.19, "angle_from_the_leaving_atom": 115}], "highest_filled_eV": -9.09, "lowest_empty_eV": 0.843}, "etchant_with_its_waters": {"molecules": "H₂O₂ + F⁻ + 3 H₂O", "highest_filled_eV": -10.671, "imaginary_modes_counted_as_real_per_cm": ["10i"]}}, "mechanism": "oxidation in several steps", "lowest_path_found": [{"point": "the reactants' complex", "molecules": "Ge₂SiH₈O₂ + H₂O₂ + F⁻ + 3 H₂O", "free_energy_at_25_C_kJ_per_mol": {"ωB97M-V": 24.0, "PBE0-D3(BJ)": 14.2, "r²SCAN-D4": 9.7, "LC-ωPBE-D3(BJ)": 27.7, "ωB97M-V in C-PCM": 14.4}, "energy_without_thermal_terms_by_ωB97M-V_kJ_per_mol": -63.1, "centre": "Si2", "centre's_charge": 1.14, "centre's_neighbours": [{"atoms": "Si2–Ge5", "group": "GeH₃, which leaves", "length_ang": 2.389, "bond_order": 0.94, "charge": 0.18}, {"atoms": "Si2–O1", "group": "OH", "length_ang": 1.644, "bond_order": 0.79, "charge": -0.94, "hydrogen_bonds_accepted": 0, "angle_from_the_leaving_atom": 106}, {"atoms": "Si2–O3", "group": "OH", "length_ang": 1.661, "bond_order": 0.75, "charge": -0.91, "hydrogen_bonds_accepted": 1, "angle_from_the_leaving_atom": 106}, {"atoms": "Si2–Ge4", "group": "GeH₃", "length_ang": 2.404, "bond_order": 0.9, "charge": 0.13, "angle_from_the_leaving_atom": 112}], "imaginary_modes_counted_as_real_per_cm": ["34i"]}, {"point": "saddle 1", "what": "Between the two ends of its descents, Si2–F8 forms.", "unstable_mode_per_cm": "64i", "that_mode_mostly_changes": ["Si2–F8"], "free_energy_at_25_C_kJ_per_mol": {"ωB97M-V": 45.3, "PBE0-D3(BJ)": 50.6, "r²SCAN-D4": 42.0, "LC-ωPBE-D3(BJ)": 55.7, "ωB97M-V in C-PCM": 40.2}, "energy_without_thermal_terms_by_ωB97M-V_kJ_per_mol": -39.9, "centre": "Si2", "centre's_charge": 1.17, "centre's_neighbours": [{"atoms": "Si2–Ge5", "group": "GeH₃, which leaves", "length_ang": 2.39, "bond_order": 0.91, "charge": 0.17}, {"atoms": "Si2–O1", "group": "OH", "length_ang": 1.665, "bond_order": 0.74, "charge": -0.92, "hydrogen_bonds_accepted": 0, "angle_from_the_leaving_atom": 119}, {"atoms": "Si2–O3", "group": "OH", "length_ang": 1.721, "bond_order": 0.63, "charge": -0.9, "hydrogen_bonds_accepted": 1, "angle_from_the_leaving_atom": 97}, {"atoms": "Si2–Ge4", "group": "GeH₃", "length_ang": 2.394, "bond_order": 0.9, "charge": 0.15, "angle_from_the_leaving_atom": 118}, {"atoms": "Si2–F8", "group": "F", "length_ang": 2.234, "bond_order": 0.19, "charge": -0.65, "hydrogen_bonds_accepted": 2, "angle_from_the_leaving_atom": 78}]}, {"point": "intermediate 1", "what": "an adduct", "molecules": "Ge₂SiH₈O₂F⁻ + H₂O₂ + 3 H₂O", "free_energy_at_25_C_kJ_per_mol": {"ωB97M-V": 33.9, "PBE0-D3(BJ)": 37.2, "r²SCAN-D4": 30.8, "LC-ωPBE-D3(BJ)": 44.0, "ωB97M-V in C-PCM": 22.9}, "energy_without_thermal_terms_by_ωB97M-V_kJ_per_mol": -53.7, "centre": "Si2", "centre's_charge": 1.21, "centre's_neighbours": [{"atoms": "Si2–Ge5", "group": "GeH₃, which leaves", "length_ang": 2.403, "bond_order": 0.89, "charge": 0.14}, {"atoms": "Si2–O1", "group": "OH", "length_ang": 1.704, "bond_order": 0.68, "charge": -0.87, "hydrogen_bonds_accepted": 1, "angle_from_the_leaving_atom": 121}, {"atoms": "Si2–O3", "group": "OH", "length_ang": 1.767, "bond_order": 0.57, "charge": -0.89, "hydrogen_bonds_accepted": 1, "angle_from_the_leaving_atom": 92}, {"atoms": "Si2–Ge4", "group": "GeH₃", "length_ang": 2.404, "bond_order": 0.89, "charge": 0.14, "angle_from_the_leaving_atom": 121}, {"atoms": "Si2–F8", "group": "F", "length_ang": 1.86, "bond_order": 0.36, "charge": -0.64, "hydrogen_bonds_accepted": 1, "angle_from_the_leaving_atom": 85}]}, {"point": "saddle 2", "what": "Between the two ends of its descents, Si2–Ge5 breaks.", "unstable_mode_per_cm": "2, which isn't imaginary", "that_mode_mostly_changes": ["Si2–Ge5"], "free_energy_at_25_C_kJ_per_mol": {"ωB97M-V": 37.2, "PBE0-D3(BJ)": 42.5, "r²SCAN-D4": 33.7, "LC-ωPBE-D3(BJ)": 66.0, "ωB97M-V in C-PCM": 24.3}, "energy_without_thermal_terms_by_ωB97M-V_kJ_per_mol": -45.8, "centre": "Si2", "centre's_charge": 1.53, "centre's_neighbours": [{"atoms": "Si2–Ge5", "group": "GeH₃, which leaves", "length_ang": 3.298, "bond_order": 0.2, "charge": -0.37}, {"atoms": "Si2–O1", "group": "OH", "length_ang": 1.659, "bond_order": 0.71, "charge": -0.86, "hydrogen_bonds_accepted": 1, "angle_from_the_leaving_atom": 80}, {"atoms": "Si2–O3", "group": "OH", "length_ang": 1.658, "bond_order": 0.73, "charge": -0.88, "hydrogen_bonds_accepted": 1, "angle_from_the_leaving_atom": 81}, {"atoms": "Si2–Ge4", "group": "GeH₃", "length_ang": 2.375, "bond_order": 0.91, "charge": 0.17, "angle_from_the_leaving_atom": 79}, {"atoms": "Si2–F8", "group": "F", "length_ang": 1.648, "bond_order": 0.57, "charge": -0.59, "hydrogen_bonds_accepted": 1, "angle_from_the_leaving_atom": 176}]}, {"point": "intermediate 2", "what": "an intermediate with the bond broken and a new group on the centre", "molecules": "GeSiH₅O₂F + H₂O₂ + GeH₃⁻ + 3 H₂O", "free_energy_at_25_C_kJ_per_mol": {"ωB97M-V": 15.1, "PBE0-D3(BJ)": 16.0, "r²SCAN-D4": 6.6, "LC-ωPBE-D3(BJ)": 41.0, "ωB97M-V in C-PCM": 3.6}, "energy_without_thermal_terms_by_ωB97M-V_kJ_per_mol": -68.0, "centre": "Si2", "centre's_charge": 1.62, "centre's_neighbours": [{"atoms": "Si2–Ge5", "group": "GeH₃, which leaves", "length_ang": 4.249, "bond_order": 0, "charge": -0.38}, {"atoms": "Si2–O1", "group": "OH", "length_ang": 1.639, "bond_order": 0.76, "charge": -0.89, "hydrogen_bonds_accepted": 1, "angle_from_the_leaving_atom": 45}, {"atoms": "Si2–O3", "group": "OH", "length_ang": 1.627, "bond_order": 0.8, "charge": -0.93, "hydrogen_bonds_accepted": 0, "angle_from_the_leaving_atom": 145}, {"atoms": "Si2–Ge4", "group": "GeH₃", "length_ang": 2.382, "bond_order": 0.9, "charge": 0.13, "angle_from_the_leaving_atom": 70}, {"atoms": "Si2–F8", "group": "F", "length_ang": 1.627, "bond_order": 0.6, "charge": -0.59, "hydrogen_bonds_accepted": 0, "angle_from_the_leaving_atom": 108}]}, {"point": "saddle 3", "what": "Between the two ends of its descents, Ge5–O6 forms, O6–O7 breaks, H23 moves from O3 to O10 and H24 moves from O10 to O7.", "unstable_mode_per_cm": "526i", "that_mode_mostly_changes": ["O6–O7", "Ge5–O6"], "free_energy_at_25_C_kJ_per_mol": {"ωB97M-V": 66.1, "PBE0-D3(BJ)": 61.9, "r²SCAN-D4": 25.9, "LC-ωPBE-D3(BJ)": 110.8, "ωB97M-V in C-PCM": 52.5}, "energy_without_thermal_terms_by_ωB97M-V_kJ_per_mol": -8.1, "centre": "Si2", "centre's_charge": 1.6, "centre's_neighbours": [{"atoms": "Si2–Ge5", "group": "GeH₃, which leaves", "length_ang": 4.42, "bond_order": 0, "charge": -0.35}, {"atoms": "Si2–O1", "group": "OH", "length_ang": 1.637, "bond_order": 0.76, "charge": -0.9, "hydrogen_bonds_accepted": 1, "angle_from_the_leaving_atom": 52}, {"atoms": "Si2–O3", "group": "OH", "length_ang": 1.624, "bond_order": 0.82, "charge": -0.93, "hydrogen_bonds_accepted": 0, "angle_from_the_leaving_atom": 91}, {"atoms": "Si2–Ge4", "group": "GeH₃", "length_ang": 2.376, "bond_order": 0.91, "charge": 0.16, "angle_from_the_leaving_atom": 80}, {"atoms": "Si2–F8", "group": "F", "length_ang": 1.63, "bond_order": 0.6, "charge": -0.59, "hydrogen_bonds_accepted": 0, "angle_from_the_leaving_atom": 154}], "other_changing_bonds": [{"atoms": "Ge5–O6", "length_ang": 2.807, "bond_order": 0.16}, {"atoms": "O6–O7", "length_ang": 1.611, "bond_order": 0.86}, {"atoms": "O7–H24", "length_ang": 1.708, "bond_order": 0.11}]}, {"point": "the products' complex", "molecules": "Ge₂SiH₈O₃ + F⁻ + 4 H₂O", "free_energy_at_25_C_kJ_per_mol": {"ωB97M-V": -439.6, "PBE0-D3(BJ)": -423.8, "r²SCAN-D4": -440.2, "LC-ωPBE-D3(BJ)": -428.4, "ωB97M-V in C-PCM": -446.7}, "energy_without_thermal_terms_by_ωB97M-V_kJ_per_mol": -534.2, "centre": "Si2", "centre's_charge": 1.53, "centre's_neighbours": [{"atoms": "Si2–Ge5", "group": "GeH₃(O), which leaves", "length_ang": 3.215, "bond_order": 0, "charge": 0.82}, {"atoms": "Si2–O1", "group": "OH", "length_ang": 1.635, "bond_order": 0.81, "charge": -0.95, "hydrogen_bonds_accepted": 0}, {"atoms": "Si2–O3", "group": "OH", "length_ang": 1.654, "bond_order": 0.74, "charge": -0.92, "hydrogen_bonds_accepted": 1}, {"atoms": "Si2–Ge4", "group": "GeH₃", "length_ang": 2.38, "bond_order": 0.9, "charge": 0.14}, {"atoms": "Si2–O6", "group": "O(Ge)", "length_ang": 1.647, "bond_order": 0.73, "charge": -0.97, "hydrogen_bonds_accepted": 1}]}], "barrier": {"at_25_C_kJ_per_mol": {"ωB97M-V": 66.1, "PBE0-D3(BJ)": 61.9, "r²SCAN-D4": 42.0, "LC-ωPBE-D3(BJ)": 110.8, "ωB97M-V in C-PCM": 52.5}, "range_over_the_methods_kJ_per_mol": 68.8, "that_range_as_percent_of_ωB97M-V's_barrier": 104, "by_ωB97M-V_it_runs": "from the separate reactants to saddle 3", "its_parts_by_ωB97M-V_kJ_per_mol": {"energy_in_a_vacuum": -84.4, "the_continuum": 76.4, "zero_point_energy": 7.2, "thermal_enthalpy": -6.3, "minus_T_times_entropy": 73.2}, "the_same_rise_by_the_structures'_B3LYP-D4_kJ_per_mol": 58.1}, "rates": [{"celsius": 25, "barrier_by_ωB97M-V_kJ_per_mol": 66.1, "log10_of_the_rate_per_second_with_1_mol_per_L_of_etchant_with_its_parts_together": {"ωB97M-V": 1.2, "PBE0-D3(BJ)": 1.9, "r²SCAN-D4": 5.4, "LC-ωPBE-D3(BJ)": -6.6, "ωB97M-V in C-PCM": 3.6}}, {"celsius": 80, "barrier_by_ωB97M-V_kJ_per_mol": 79.1, "log10_of_the_rate_per_second_with_1_mol_per_L_of_etchant_with_its_parts_together": {"ωB97M-V": 1.2, "PBE0-D3(BJ)": 1.8, "r²SCAN-D4": 4.7, "LC-ωPBE-D3(BJ)": -5.4, "ωB97M-V in C-PCM": 3.2}}], "net_reaction": {"about": "That bond's reaction with the neutral reagent, between separate molecules in the continuum with no explicit water, each at 1 mol/L but for water, which is pure. The path's own products may differ from these, as by taking up water. Against eight measured equilibria, ωB97M-V's net reactions are 28 kJ/mol (109%) too favourable for the four in which HF replaces a borate's OH, and 6 (47%) off on average for the rest.", "smiles": "OO + O[Si](O)([GeH3])[GeH3] >> O + O[Si](O)([GeH3])[O][GeH3]", "free_energy_at_25_C_kJ_per_mol": {"ωB97M-V": -470.1, "PBE0-D3(BJ)": -449.2, "r²SCAN-D4": -461.9, "LC-ωPBE-D3(BJ)": -463.4, "CCSD(T)": -476.9, "ωB97M-V in C-PCM": -467.3}, "energy_without_thermal_terms_by_ωB97M-V_kJ_per_mol": -485.3}, "other_saddles_or_held_points": {"about": "These are the structures' own B3LYP-D4 energies, with no thermal terms, above the reactants' complex. None is on the paths above.", "list": [{"between": ["the reactants' complex", "an adduct"], "is_a_saddle": true, "energy_kJ_per_mol": 57.7, "changing_bonds_ang": ["Si–O 2.08", "O–H 1.18", "F–H 1.17"]}, {"between": ["the products' complex", "an adduct"], "is_a_saddle": true, "energy_kJ_per_mol": 70.9, "changing_bonds_ang": ["O–H 1.33", "Si–Ge 2.55", "Ge–O 2.62", "O–O 1.58", "F–H 1.05"]}, {"between": ["the products' complex", "an adduct"], "is_a_saddle": true, "energy_kJ_per_mol": 71.1, "changing_bonds_ang": ["Si–Ge 2.53", "Ge–O 2.60", "O–O 1.66"]}]}, "starts_in_the_search": 13871, "doubts": ["Some of these results are doubtful; see the notes after them."], "series": ["Si–GeH₃, with OH or GeH₃ on the centre, in which what changes is the number of GeH₃ groups on the centre", "Si(GeH₃)–GeH₃, with H or OH on the centre, in which what changes is the number of OH groups on the centre", "Si(GeH₃)–GeH₃, with OH or F on the centre, in which what changes is the number of F groups on the centre", "M(OH)₂ with two M′H₃ groups, one of which leaves, in which what changes is the elements M and M′", "Si(GeH₃)(OH)₂–GeH₃ with each etchant"], "structures_ang": {"the separate cluster": ["O -1.335 -1.035 1.150", "Si -0.541 0.064 0.185", "O -1.574 1.255 -0.349", "Ge 1.015 1.164 1.622", "Ge 0.428 -1.064 -1.697", "H -1.884 -1.717 0.731", "H -2.167 1.060 -1.092", "H 0.290 1.842 2.804", "H 2.030 0.153 2.190", "H 1.793 2.245 0.845", "H 1.190 -0.071 -2.600", "H 1.421 -2.152 -1.238", "H -0.665 -1.744 -2.552"], "the reactants' complex": ["O -1.021 0.413 1.472", "Si -0.362 -1.053 1.127", "O -0.386 -1.380 -0.501", "Ge 1.904 -1.178 1.920", "Ge -1.769 -2.681 2.166", "O 1.562 -0.354 -2.071", "O 0.950 0.131 -3.285", "F 0.050 2.495 0.524", "O -1.599 0.317 -2.451", "O 2.167 1.858 -0.785", "O -1.651 2.839 -1.399", "H -0.573 1.249 1.117", "H 0.371 -1.059 -1.060", "H 2.759 0.037 1.494", "H 1.935 -1.235 3.465", "H 2.614 -2.450 1.402", "H -1.214 -4.107 1.960", "H -3.201 -2.645 1.586", "H -1.873 -2.437 3.688", "H 1.816 0.495 -1.586", "H -0.015 0.223 -3.025", "H -1.675 1.224 -2.059", "H -1.469 -0.279 -1.687", "H 1.356 2.117 -0.253", "H 2.835 1.622 -0.124", "H -2.498 3.082 -0.998", "H -1.012 2.755 -0.636"], "saddle 1": ["O -0.314 0.560 1.326", "Si -0.514 0.979 -0.273", "O -1.584 2.306 -0.042", "Ge 1.377 2.022 -1.304", "Ge -1.969 -0.326 -1.649", "O 1.846 -0.861 2.468", "O 1.604 -2.243 2.804", "F 0.735 -0.825 -0.698", "O -0.024 -2.838 0.774", "O 3.175 -1.070 0.161", "O -4.186 1.738 0.683", "H 0.413 -0.047 1.581", "H -1.247 3.037 0.500", "H 1.207 3.558 -1.453", "H 1.640 1.473 -2.725", "H 2.682 1.806 -0.500", "H -3.328 0.361 -1.945", "H -2.302 -1.696 -1.013", "H -1.324 -0.620 -3.023", "H 2.479 -0.921 1.695", "H 0.967 -2.531 2.086", "H 0.226 -3.658 0.322", "H 0.236 -2.104 0.153", "H 2.283 -0.952 -0.268", "H 3.666 -0.264 -0.062", "H -4.485 1.157 -0.032", "H -3.257 1.959 0.435"], "intermediate 1": ["O 0.850 0.883 -1.079", "Si 1.018 -0.680 -0.420", "O 0.235 -1.432 -1.814", "Ge 3.153 -1.748 -0.701", "Ge -0.612 -1.578 1.100", "O -2.951 -0.485 -1.456", "O -2.248 -0.928 -2.638", "F 1.757 0.124 1.086", "O 0.648 2.209 2.350", "O -1.740 1.870 -1.132", "O -1.960 2.477 1.559", "H 1.285 1.565 -0.545", "H 0.726 -1.337 -2.645", "H 4.346 -0.774 -0.522", "H 3.347 -2.425 -2.084", "H 3.373 -2.869 0.349", "H -1.560 -2.649 0.504", "H -1.520 -0.482 1.711", "H 0.083 -2.253 2.312", "H -2.572 0.433 -1.313", "H -1.331 -1.146 -2.290", "H 1.061 1.421 1.924", "H 0.734 2.055 3.303", "H -0.811 1.543 -1.184", "H -1.848 2.124 -0.183", "H -1.028 2.362 1.875", "H -2.437 1.720 1.934"], "saddle 2": ["O -0.162 -0.733 0.773", "Si 0.402 0.816 0.963", "O 0.876 1.568 -0.437", "Ge 1.546 1.345 2.976", "Ge 3.257 -0.759 0.466", "O -3.074 -1.439 -0.667", "O -2.740 -1.583 0.727", "F -1.063 1.553 1.129", "O -0.849 1.014 -2.632", "O -3.036 1.210 -0.981", "O -0.906 -1.760 -2.384", "H 0.520 -1.411 0.636", "H 1.772 1.302 -0.710", "H 0.660 2.175 3.940", "H 1.960 0.048 3.694", "H 2.809 2.163 2.653", "H 3.123 -2.351 0.506", "H 4.454 -0.673 1.514", "H 4.178 -0.712 -0.837", "H -2.602 1.491 -0.156", "H -1.786 -1.314 0.758", "H -0.191 1.271 -1.952", "H -0.815 0.029 -2.637", "H -3.158 -0.444 -0.778", "H -2.294 1.212 -1.640", "H -1.672 -1.764 -1.763", "H -1.210 -2.252 -3.162"], "intermediate 2": ["O -0.883 -0.646 -1.145", "Si -0.644 0.881 -1.691", "O 0.831 0.997 -2.367", "Ge -1.185 2.549 -0.079", "Ge -2.899 -0.848 1.468", "O 1.806 -2.464 -0.535", "O 0.906 -2.615 -1.650", "F -1.642 1.115 -2.955", "O 2.859 -0.023 -0.954", "O 0.578 -1.447 1.783", "O 2.134 0.782 1.492", "H -1.451 -0.779 -0.317", "H 2.308 -1.632 -0.756", "H -2.693 2.526 0.229", "H -0.813 3.942 -0.627", "H -0.418 2.322 1.236", "H -2.904 0.061 2.777", "H -3.564 -2.125 2.152", "H -4.253 -0.263 0.866", "H 1.556 1.557 1.409", "H 0.204 -1.937 -1.461", "H 1.625 0.644 -1.879", "H 3.779 0.177 -1.183", "H 0.915 -1.888 0.972", "H -0.365 -1.258 1.587", "H 2.699 0.346 -0.039", "H 1.517 0.025 1.667"], "saddle 3": ["O 0.258 0.253 -1.081", "Si -1.070 1.095 -0.628", "O -1.458 0.870 0.934", "Ge -2.981 0.715 -1.987", "Ge -0.740 -3.265 -1.279", "O 0.942 -1.840 0.460", "O 2.107 -1.198 1.369", "F -0.608 2.643 -0.848", "O 2.010 2.717 1.743", "O 0.539 0.561 2.668", "O 2.860 0.942 -0.236", "H 0.455 -0.602 -0.610", "H 1.382 -2.589 0.003", "H -2.601 0.812 -3.477", "H -3.556 -0.686 -1.713", "H -4.071 1.764 -1.691", "H -2.197 -3.172 -0.648", "H -0.863 -4.762 -1.814", "H -1.087 -2.539 -2.653", "H 2.024 0.848 -0.736", "H 2.456 -0.503 0.749", "H 1.386 3.350 1.356", "H -0.744 0.752 1.623", "H 1.117 -0.163 2.300", "H 0.350 0.327 3.589", "H 1.444 2.035 2.174", "H 2.646 1.636 0.431"], "the products' complex": ["O 0.229 1.264 -2.124", "Si 0.222 1.412 -0.496", "O 1.514 0.625 0.170", "Ge 0.383 3.714 0.090", "Ge -2.083 0.803 1.660", "O -1.175 0.753 0.075", "O 0.259 -3.033 0.502", "F 0.354 -1.124 -2.965", "O 2.126 -1.653 -1.109", "O -1.468 -1.795 -1.184", "O 0.950 -1.084 2.406", "H 0.274 0.330 -2.517", "H 1.819 -0.209 -0.296", "H 1.640 4.368 -0.523", "H -0.847 4.504 -0.405", "H 0.462 3.892 1.621", "H -2.402 -0.661 1.978", "H -3.342 1.636 1.380", "H -1.162 1.462 2.695", "H -1.522 -0.932 -0.725", "H 0.072 -3.978 0.605", "H 1.632 -2.276 -0.535", "H 1.517 -1.517 -1.885", "H -0.830 -1.616 -1.926", "H -0.452 -2.670 -0.091", "H 0.672 -1.832 1.836", "H 1.157 -0.380 1.760"]}, "notes_on_the_results": {"doubts": ["For saddle 2: the surface is so flat that the vibrations don't confirm it as a saddle."]}, "run_times": ["search by a learned potential (OrbMol-v2) plus a model of solvation, 3 runs (27 atoms): 353 to 1,362 s each on 32 vCPUs (AMD EPYC).", "convergence of saddles, with the descents to their ends, by B3LYP-D4 in C-PCM water, in PySCF, 6 runs (27 atoms): 569 to 1,450 s each on 8 vCPUs (AMD EPYC, Intel Xeon).", "relaxation of the lowest candidates by B3LYP-D4 in C-PCM water, in PySCF, 4 runs (27 atoms): 469 to 706 s each on 8 vCPUs (AMD EPYC, Intel Xeon).", "vibrations by B3LYP-D4 in C-PCM water, in PySCF, 7 runs (27 atoms): 609 to 859 s each on 32 vCPUs (AMD EPYC, Intel Xeon).", "def2-TZVPD single points in PySCF, in four functionals in SMD water, and in ωB97M-V also in C-PCM and a vacuum, 10 runs (27 atoms): 581 to 921 s each on 8 vCPUs (AMD EPYC, Intel Xeon).", "search by a learned potential (OrbMol-v2) plus a model of solvation, 4 runs (13 to 14 atoms): 92 to 355 s each on 16 vCPUs (AMD EPYC, Intel Xeon).", "relaxation of the lowest candidates by B3LYP-D4 in C-PCM water, in PySCF, 5 runs (3 to 14 atoms): 17 to 197 s each on 4 vCPUs (AMD EPYC).", "vibrations by B3LYP-D4 in C-PCM water, in PySCF, 2 runs (13 to 14 atoms): 135 to 293 s each on 16 vCPUs (AMD EPYC, Intel Xeon).", "vibrations by B3LYP-D4 in C-PCM water, in PySCF, 3 runs (3 to 14 atoms): 7 to 247 s each on 4 vCPUs (AMD EPYC).", "search by a learned potential (OrbMol-v2) plus a model of solvation, 2 runs (3 to 4 atoms): 10 to 60 s each on 4 vCPUs (AMD EPYC).", "def2-TZVPD single points in PySCF, in four functionals in SMD water, and in ωB97M-V also in C-PCM and a vacuum, 5 runs (3 to 14 atoms): 18 to 231 s each on 4 vCPUs (AMD EPYC, Intel Xeon)."]}